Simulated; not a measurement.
{"formula": "Fe6AlSi", "space_group": "P4/mmm", "property": "magnetocrystalline anisotropy and orbital moments", "method": {"name": "r²SCAN with spin–orbit coupling, in the projected form, by second variation, summed by tetrahedra, without the spins' canting", "program": "dft", "known_error": "On 20 ferromagnetic metals in our tests, given their measured structures and orders, it had the measured easy direction for 16 and the anisotropy constant within a factor of two for 10, but another order can reverse its sign. r²SCAN has no unique form for spins that can tilt. On 60 random magnets with small cells, in the DFT code but with smearing, older PAW data and coarser k-meshes, the spin–orbit part in its multicollinear form, which we trust less, differed from the projected form's by a median of 21%, and had the other sign for 6."}, "notes": ["The anisotropy field is 2K/M, the magnetic hardness is √(K/μ₀M²), and the bound on the energy product is for a coercivity as large as that field.", "The anisotropy is for 0 K, and includes the dipolar energy. We haven't tested the orbital moments against measurements.", "An element's sites are numbered as they come in the structure.", "The remaining notes are on the crystal's structure and ground state.", "r²SCAN puts the magnetic metals Cr, Fe and Co too low in energy beside many of their compounds, so one that has been made can seem unstable, most of all where that element is among its competing phases.", "r²SCAN can give a metal moments that are too large, or that the real one lacks, and can choose the wrong order."], "values": {"anisotropy_constant_MJ_per_m3": 0.11, "anisotropy_energy_meV_per_magnetic_atom": 0.011, "easy_axis": "c", "direction_is_clear_of_the_k_point_error": true, "anisotropy_field_T": 0.15, "magnetic_hardness_parameter": 0.21, "bound_on_the_energy_product_kJ_per_m3": 198, "spin_magnetisation_T": 1.79, "orbital_moments_μB": {"spins along c": {"Fe1": 0.05, "Fe2": 0.047, "Fe3": 0.054}, "spins along a": {"Fe1": 0.057, "Fe2": 0.053, "Fe3": 0.052}}}, "measured": ["Measured on Fe3Al0.5Si0.5 (alloy, Fm-3m): saturation moment per atom 1.18 μB (spontaneous magnetisation at 300 K, vibrating sample magnetometer).", "Measured on Fe3Al0.5Si0.5 (alloy): saturation moment per atom 1.38 μB (10 K, spontaneous magnetisation, vibrating sample magnetometer)."], "structure": {"cell": {"a": 3.609, "c": 7.251}, "sites": [["Fe", "1a", 0, 0, 0], ["Fe", "1b", 0, 0, 0.5], ["Fe", "4i", 0, 0.5, 0.2554], ["Al", "1c", 0.5, 0.5, 0], ["Si", "1d", 0.5, 0.5, 0.5]], "relaxed_in": "r²SCAN", "starting_structure": "a guess, made by putting other elements into another crystal's structure, and relaxing or resizing it with learned potentials"}, "ground_state": {"method": "r²SCAN", "program": "dft", "energy_above_hull_meV_per_atom": 9, "magnetic_order": "ferromagnetic"}, "notes_on_the_results": {"notes": ["Spin–orbit coupling is added to the collinear state by second variation. In r²SCAN the spin moments within atomic spheres are Fe1 2.64, Fe2 2.52, Fe3 2.57, Al −0.17, Si −0.18 μB.", "The easy axis is c. Spins at right angles to it, along a, cost 0.0106 meV per magnetic atom more, so K = 0.108 MJ/m³, to within about 0.023 from the k-points and how they are summed.", "In meV per magnetic atom, the energy along a less that along c is made of +0.0061 from spin–orbit coupling in second variation with smearing, +0.0046 from removing the smearing and −0.0001 from the dipolar fields between the atoms (without a sample's shape). Half the change in each element's spin–orbit energy is Fe +0.0057, Al −0.0001, Si +0.0003. That splits what two elements cause together equally between them, and would add up to the first part if second order were exact. The shares leave out what removing the smearing adds, so they are at best a rough guide to which element causes the anisotropy.", "Orbital moments are means over a site's atoms, projected on orthogonalised (Löwdin) atomic orbitals, in second variation, and positive where parallel to the atom's spin.", "The dipolar part is summed over the spin density of the run without spin–orbit coupling. It leaves out each atom's field on itself, taking an atom to be all the points that lie nearest to it.", "In its projected form, r²SCAN sees the spin density only along the direction that is being tested, so a tilt of the spins away from that direction has no exchange field. Symmetry lets the spins cant when they lie along some of these directions. The projected form leaves out the energy of that canting, which can exceed the whole anisotropy, and reverse its sign.", "The finest k-mesh has 3,456 points. The directions' energies are summed on it by tetrahedra, which have no smearing but converge more slowly with the k-mesh. The density, the spin and orbital moments and the elements' shares have a Gaussian smearing of 0.1 eV. The PAW data and the cutoff, of 561 eV, are the defaults of the DFT code."]}, "run_times": {"this_property": ["r²SCAN single point (8 atoms, 432 k-points, spin-polarised): 30 s on 4 vCPUs (Intel Xeon).", "NumPy and SciPy, dipolar sum over the spin density: 7 s on 4 vCPUs (Intel Xeon).", "r²SCAN single point with force-theorem magnetic anisotropy, continued from the converged state (8 atoms, 432 k-points, 3,456-point k-mesh for the non-self-consistent bands, spin-polarised): 4.4 min on 4 vCPUs (Intel Xeon).", "Together these used 20 vCPU-minutes."]}}